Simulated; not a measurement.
{"formula": "PdGeS3", "space_group": "C2/m", "property": "point defect", "of": {"defect": "Cl on S's site", "site": ["S", "4i", 0.1289, 0, 0.9679]}, "method": {"name": "r²SCAN+rVV10 supercell at one k-point, searched from several starting structures in PBEsol, corrected for its size, and set against HSE06's band edges", "program": "VASP 6.6.1, with our DFT code for the band edges and the permittivity, and pydefect 0.10.1 for the correction", "known_error": "Twenty donors' levels were 0.15 eV from measured ones on average, but the seven deeper than 0.1 eV were 0.4 off and the worst 1.4; formation energies were 0.5 eV off for Schottky and Frenkel pairs, nearly all in halides, and a like calculation of neutral oxygen vacancies was 0.8 eV off."}, "notes": ["Charges from +1 to −3 were calculated, in a supercell of 50 atoms whose images lie 9.9 Å apart. There, at one mean-value k-point, away from Γ, VASP relaxed 17 defect structures with PBEsol, and then, with r²SCAN+rVV10, the best at each charge that the defect held. A relaxation stops, often at its first step in the second functional, once it is predicted to gain under 4 meV more in the first or 8 meV in the second, and that gain is counted. One that runs out of steps may have up to 50 meV left. The size correction (after Kumagai and Oba) uses a static permittivity of 5.9 to 11.2 by axis. Of three sites it is on the one that is lowest at a charge of +1, by 0.37 and 0.41 eV in PBEsol. Its other charges were started only there, and on another site its levels may differ.", "The remaining notes are on the crystal's structure and ground state.", "The gap in r²SCAN+rVV10 is typically 20 to 30% too narrow, by our tests."], "caution": "Some of these results are doubtful; see the notes after them.", "values": {"host_band_gap_eV": 2.23, "stable_charges": [1, 0, -1], "transition_levels": [{"charges": "+1/0", "above_valence_band_eV": 1.77, "below_conduction_band_eV": 0.46}, {"charges": "0/-1", "above_valence_band_eV": 1.77, "below_conduction_band_eV": 0.45}], "formation_energy_with_fermi_level_at_valence_band_top_eV": {"+1": -0.13, "0": 1.64, "-1": 3.41, "-2": 6.31}, "formation_energy_with_fermi_level_in_mid_gap_eV": 0.98, "growth_for_these_energies": {"favours_the_defect": "most", "chemical_potentials_from_elements_at_0_K_eV": {"Cl": -1.29, "S": -0.3}, "in_equilibrium_with": ["solid PdS from the Materials Project", "solid GeCl₄ from the Materials Project", "solid PdGeS (structure by analogy)"]}, "unpaired_electrons": {"+1": 0, "0": 1, "-1": 0}, "capture_of_a_carrier": {"charge_before": 0, "captures": "hole", "zero_phonon_line_eV": 1.77, "relaxation_energy_eV": 0.69, "mean_phonon_energy_meV": 23, "huang_rhys_factor": 30.7, "classical_barrier_to_nonradiative_capture_eV": 0.41, "emission_peak_if_radiative_eV": 1.07, "emission_width_at_300_K_eV": 0.46}}, "structure": {"cell": {"a": 14.185, "b": 3.462, "c": 9.102, "beta": 106.76}, "sites": [["Pd", "4i", 0.1137, 0, 0.4724], ["Ge", "4i", 0.4145, 0, 0.1917], ["S", "4i", 0.1289, 0, 0.9679], ["S", "4i", 0.3227, 0, 0.3543], ["S", "4i", 0.4221, 0, 0.7073]], "relaxed_in": "r²SCAN+rVV10", "starting_structure": "a calculated one from the Materials Project"}, "ground_state": {"method": "r²SCAN+rVV10", "program": "our DFT code", "energy_above_hull_meV_per_atom": 0, "magnetic_order": "none"}, "notes_on_the_results": {"notes": ["Aligned by the mean electrostatic potential, HSE06's valence-band top lies 0.54 eV below r²SCAN+rVV10's, and its conduction-band bottom 0.36 eV above r²SCAN+rVV10's, whose gap is 1.32 eV with the supercell's settings. Unless it is said below, a deep level stays put while those edges move, so its depth changes by that edge's shift.", "At a charge of +1, it has 2 Ge at 2.37 Å, where S had 2 Ge at 2.23 Å. At a charge of 0, with one unpaired electron and 50% of the atoms' spin on one Ge and one Cl, it has 2 Ge at 2.24 to 2.71 Å, where S had 2 Ge at 2.23 Å, and lies 0.4 Å off the site. At a charge of −1, it has 1 Ge at 2.27 Å, where S had 2 Ge at 2.23 Å (of which 1 Ge is now 3.01 Å away), and lies 0.9 Å off the site.", "At a charge of 0 the defect can capture a hole from the valence-band top, which frees 1.77 eV. The atoms then move, by 4.6 amu^½ Å in mass-weighted distance, and give 0.69 eV to phonons, so the emission peaks at 1.07 eV. Of that relaxation, 0.02 eV is the correction for the cell's size, mostly for the ions' polarisation beyond it. The motion and its forces are only those within the cell. By the forces that set off that motion, the phonons' mean energy is 23 meV, and so the Huang–Rhys factor is 31. That makes the band 0.29 eV wide at half its height in the cold, and 0.46 eV at 300 K. The two states' parabolas cross 0.41 eV up, which is the classical barrier to capture without light. Any error in HSE06's gap passes into these energies. Stiff modes rule the phonons' mean energy, so the Huang–Rhys factor is a lower bound. In our tests in GaN, this method's emission peaks were 0.15 to 0.9 eV too low.", "With the Fermi level at the valence-band top, the formation energy is 9.58 eV at a charge of −3. By these runs that charge is never stable, and in a larger cell the defect may not keep it.", "Cl₂ is taken as no richer than at 1000 K and 1 bar, and all else is at 0 K. With the Fermi level less than 0.13 eV above the valence-band top its energy is below zero, so it would form until it had pushed the Fermi level back.", "At a charge of −2, where it isn't stable, the last carriers may be the band's own, which only so small a cell holds near the defect. The charge 0 is stable by only 0.01 eV, which is within this method's error, so it may not be stable at all. Only the nearest neighbours are listed, so longer bonds may be left out."]}, "run_times": {"this_property": ["Our DFT code, r²SCAN single point, 2 runs (10 atoms): 12 s (60 k-points) and 22 s (225 k-points) on 4 vCPUs (AMD EPYC).", "Our DFT code, r²SCAN single point with band energies (10 atoms, 60 k-points, bands at 104 k-points): 7 s on 16 vCPUs (AMD EPYC).", "Our DFT code, r²SCAN single point with band energies, 3 runs (10 atoms): from 9 s (96 k-points, bands at 4 k-points) to 12 s (60 k-points, bands at 52 k-points) on 4 vCPUs (AMD EPYC), summing to 33 s.", "Our DFT code, HSE06 single point with band energies (10 atoms, 81 k-points, bands at 5 k-points): 1.8 min on 16 vCPUs (AMD EPYC).", "Our DFT code, r²SCAN DFPT Γ-point phonons, permittivity and Born charges with their ground state (10 atoms, 81 k-points, 192-point k-mesh for the density and further k-points of its own for the field's response): 65 s on 16 vCPUs (AMD EPYC).", "pydefect, finite-size charge corrections, 26 runs: 2 to 4 s each on 4 vCPUs, summing to 74 s.", "Its runs, timed or not, include those on the perfect crystal, and any on an element, but not those behind its hull of competing phases."]}}